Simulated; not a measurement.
{"formula": "Eu2ZnAl7", "space_group": "P4mm", "property": "Mössbauer parameters", "of": {"nucleus": "151Eu"}, "method": {"name": "r²SCAN", "program": "dft", "known_error": "In our tests its isomer shifts missed 26 measured ones by 1.3 mm/s on average, of a range of 14."}, "notes": ["The parameters are for atoms at rest. Velocities are for the γ ray of 21.54 keV. The coupling is eQVzz, for the ground level's tabulated quadrupole moment Q of +903 mb (Stone, IAEA, INDC(NDS)-0833, 2021). A site's number counts its element's sites in the structure's order.", "The isomer shift is against EuF₃, from the density at the nucleus by a straight line that is fitted to the measured shifts of 26 sites. It spreads the shifts of Eu(II) about half as widely again as they are measured. For Eu(III) it has held only in oxides and a fluoride. Beside Cl and Br, r²SCAN left that ion partly divalent, and its shift 4 mm/s too low. We haven't compared this nucleus's calculated couplings with measured ones.", "Spin–orbit coupling is left out, which can move the gradients at and beside Eu. In our tests it moved some heavy elements' by next to nothing, and Bi's in Bi₂Se₃ by over half.", "The gradients are those of the magnetic state, whose order, uneven filling of the orbitals or slight distortion can give a site a gradient or an asymmetry that the structure's symmetry forbids.", "In a metal, Eu that is really trivalent or of intermediate valence can come out too nearly divalent, with a shift that is several mm/s too low.", "The remaining notes are on the crystal's structure and ground state.", "r²SCAN puts Eu's filled 4f levels too high, which narrows the gap of a compound of divalent Eu or closes it, and its volume can be 5% too small.", "r²SCAN can choose the wrong magnetic order in a metal."], "values": {"sites": {"Eu1": {"isomer_shift_mm_per_s": -9.3, "quadrupole_coupling_mm_per_s": 5.39, "Vzz_1e21_V_per_m2": 4.29, "asymmetry": 0, "Vzz_axis": "along c"}, "Eu2": {"isomer_shift_mm_per_s": -9.3, "quadrupole_coupling_mm_per_s": 6.24, "Vzz_1e21_V_per_m2": 4.96, "asymmetry": 0, "Vzz_axis": "along c"}}, "mean_isomer_shift_mm_per_s": -9.3}, "structure": {"cell": {"a": 4.267, "c": 11.218}, "sites": [["Eu", "1a", 0, 0, 0], ["Eu", "1b", 0.5, 0.5, 0.5001], ["Zn", "1a", 0, 0, 0.3856], ["Al", "1a", 0, 0, 0.6054], ["Al", "1b", 0.5, 0.5, 0.1144], ["Al", "1b", 0.5, 0.5, 0.887], ["Al", "2c", 0.5, 0, 0.2559], ["Al", "2c", 0.5, 0, 0.7473]], "relaxed_in": "r²SCAN", "starting_structure": "a guess, made by putting other elements into another crystal's structure, and relaxing or resizing it with learned potentials"}, "ground_state": {"method": "r²SCAN", "program": "dft", "energy_above_hull_meV_per_atom": 0, "magnetic_order": "ferromagnetic"}, "notes_on_the_results": {"notes": ["No hyperfine field is given, since in our tests at Eu and Gd its contact part was 3 to 8 times the whole measured field."]}, "run_times": {"this_property": ["r²SCAN single point with electric field gradients, 2 runs (10 atoms, spin-polarised): 40 s (968 k-points) and 77 s (1,960 k-points) on 16 vCPUs (Intel Xeon)."]}}